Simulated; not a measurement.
{"formula": "Na2SrThF8", "space_group": "I-4m2", "property": "spin–orbit splittings at the band edges", "method": {"name": "r²SCAN with spin–orbit coupling", "program": "dft", "known_error": "In our tests on 11 semiconductors with no atom heavier than tellurium, r²SCAN's split-off energies were typically 5% under the measured ones (in Carrier and Wei, arXiv:cond-mat/0403409), while its gaps are usually too narrow, and its spin splittings have had only one test against measurement (Sakano et al., arXiv:1205.3005)."}, "notes": ["The bands, and so the gap, were made self-consistent with spin–orbit coupling, with no atom moved.", "The remaining notes are on the crystal's structure and ground state.", "The gap of a halide in r²SCAN is typically 25 to 35% too narrow, by our tests."], "values": {"r²SCAN_gap_without_the_coupling_eV": 7.61, "r²SCAN_gap_with_the_coupling_eV": 7.61, "valence_top_at": "Γ", "conduction_bottom_at": "Γ", "valence_spin_splitting_meV": 0, "valence_spin_splitting_coefficient_α_eV_Å": "under 0.05", "conduction_spin_splitting_meV": 0, "conduction_spin_splitting_coefficient_α_eV_Å": "under 0.05"}, "structure": {"cell": {"a": 5.6, "c": 11.313}, "sites": [["Na", "2a", 0, 0, 0], ["Na", "2c", 0, 0.5, 0.25], ["Sr", "2b", 0, 0, 0.5], ["Th", "2d", 0, 0.5, 0.75], ["F", "16j", 0.2409, 0.2605, 0.6303]], "relaxed_in": "r²SCAN", "starting_structure": "a calculated one from the Alexandria database"}, "ground_state": {"method": "r²SCAN", "program": "dft", "energy_above_hull_meV_per_atom": 9, "magnetic_order": "none"}, "notes_on_the_results": {"notes": ["Without the coupling, neither edge is a threefold level that lies clear of the other bands, so no split-off energy is given.", "Spins at the valence edge: the band's two branches lie within 1 meV of each other. Near Γ they have no splitting that is linear in k, or one with a coefficient under 0.05 eV Å. The fit gives about 0.021, which is too small to be resolved here.", "Spins at the conduction edge: the band's two branches lie within 1 meV of each other. Near Γ they have no splitting that is linear in k, or one with a coefficient under 0.05 eV Å. The fit gives about 0.035, which is too small to be resolved here."]}, "run_times": {"this_property": ["r²SCAN+SOC single point with band energies (12 atoms, 75 k-points, with a search for the band edges over many further k-points): 19 s on 16 vCPUs (Intel Xeon)."]}}